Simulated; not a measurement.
{"formula": "Ag3ZnAl6", "space_group": "P-3m1", "property": "optical response and colour of a metal", "method": {"name": "r²SCAN", "program": "dft", "known_error": "In our tests on 21 metals, its reflectance near 633 nm missed the measured one by 4 percentage points in the median, but by 19 to 28 in copper, TiN and AuAl₂, and in an earlier test by 38 in VN."}, "notes": ["The spectrum is that of independent particles, without local fields or spin–orbit coupling. The free electrons' damping isn't calculated, but taken as 0.1 eV. The transitions between bands are smeared by 0.1 eV, and their lifetimes, which would smooth peaks and dips, are left out.", "A reflectance is a flat surface's at normal incidence, and the colour is that of its mirror reflection in daylight. They and ε are means over polarisations. The film is free-standing and has that mean ε, and the sunlight is AM1.5G. The sphere is far smaller than the wavelength, and a value for a range is a mean over photon energy.", "r²SCAN puts the filled d bands of Ag too high, so any transitions from them begin too low, in a true metal by some tenths of an eV.", "The lowest plasmon is taken as the first energy at which ε₁ rises through zero with an ε₂ under 2, or under 5 if that zero is sharp. The strongest peak of energy loss can lie far higher. Over 8 eV ε₁ often grazes zero, so the plasmon can be many eV wide, and another zero could have counted. Its energy hasn't been tested against measurement."], "values": {"unscreened_plasma_energy_of_free_electrons_eV": 6.78, "least_unscreened_plasma_energy_over_polarisations_eV": 6.26, "polarisation_of_plasmon_and_onset": "across c", "lowest_plasmon_eV": 12.56, "interband_onset_eV": null, "reflectance_percent": {"450 nm": 81, "550 nm": 82, "633 nm": 83, "650 nm": 83}, "permittivity_at_633_nm": {"ε1": -34, "ε2": 26}, "interband_ε2": {"0.5 eV": 211, "0.75 eV": 100, "1 eV": 80, "1.25 eV": 75, "1.5 eV": 46, "2 eV": 24, "3 eV": 9.8, "5 eV": 2.3}, "plasmonic_quality_−ε1/ε2_at_633_nm": 1.3, "colour_CIELAB": {"L*": 93, "a*": 0, "b*": 0, "C*": 0}, "sunlight_absorbed_by_an_opaque_piece_percent": 17, "daylight_through_a_10_nm_film_percent": 12, "width_of_hyperbolic_range_eV": 0.0, "absorption_of_a_small_sphere_in_water_um2_per_um3": {"400 to 700 nm": 6.2, "700 to 1350 nm": 1.5}, "mean_interband_ε2_from_800_to_2500_nm": 94}, "structure": {"cell": {"a": 2.904, "c": 22.18}, "sites": [["Ag", "1a", 0, 0, 0], ["Ag", "2c", 0, 0, 0.3008], ["Zn", "1b", 0, 0, 0.5], ["Al", "2d", "1/3", "2/3", 0.1], ["Al", "2d", "1/3", "2/3", 0.4024], ["Al", "2d", "1/3", "2/3", 0.7996]], "relaxed_in": "r²SCAN", "starting_structure": "a calculated one from the Alexandria database"}, "ground_state": {"method": "r²SCAN", "program": "dft", "energy_above_hull_meV_per_atom": 39, "magnetic_order": "none"}, "notes_on_the_results": {"notes": ["The free electrons' plasma energy is 6.78 eV (7.0 across c and 6.3 along c). The plasmon is given for light polarised across c, where the crystal conducts best. With the transitions between bands, the lowest plasmon lies at 12.56 eV, where that polarisation's ε₁ rises through zero and ε₂, with the free electrons' part, is 0.88.", "For light polarised across c, the ε₂ of the transitions between bands is already over 1 at 0.3 eV, the lowest energy that is looked at, so no onset is given. A clear window, in which it stays under 1 just above the plasmon, is looked for only where the plasmon lies under 5 eV.", "At 633 nm, depending on the polarisation, it reflects 86% across c and 78% along c, a contrast of 8 points.", "The absorption of a small sphere of it in water has no strong, clear peak between 0.5 and 5 eV, but rises to 103 μm² per μm³ by 5 eV. The sphere's plasmon needs ε₁ near −3.5 and a small ε₂."]}, "run_times": {"this_property": ["r²SCAN single point with independent-particle optics (10 atoms, 450 k-points, 95 bands, k·p interpolation between the k-points): 88 s on 4 vCPUs (AMD EPYC)."]}}